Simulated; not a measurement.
{"formula": "C12H20Cl2CuN4O12", "space_group": "P-1", "property": "magnetic ground state among collinear orders", "method": {"name": "r²SCAN+rVV10", "program": "dft", "known_error": "On insulators without a U in our tests, it told rightly whether a magnet has a net moment or is an antiferromagnet in 124 of 135, missed measured ordered moments by 0.4 μB on average, and gave an order to 9 of 22 that really have none. Its competing phases and elements may have used any of our builds. Put on one zero, their energies agreed within 0.13 meV per atom in nine of ten, but about one magnetic run in fifty ended in another state."}, "notes": ["The moments are spins alone, and a site's is that within a sphere whose radius is about 0.4 of its atom's shortest bond.", "A label such as N1 counts that element's sites, in the structure's order.", "Without a U, the gap in r²SCAN+rVV10 of a compound with moments on an open d shell can be several times too narrow."], "caution": "Some of these results are doubtful; see the notes after them.", "values": {"magnetic_order": "ferromagnetic", "kind_of_order_is_decided_in_this_method": false, "net_moment_μB_per_formula_unit": 1.0, "magnetisation_T": 0.025, "site_moments_μB": {"N1": 0.04, "N2": 0.05, "Cu": 0.61}}, "structure": {"cell": {"a": 6.904, "b": 8.054, "c": 9.38, "alpha": 89.57, "beta": 71.03, "gamma": 74.75}, "sites": [["N", "2i", 0.1593, 0.1661, 0.0321], ["N", "2i", 0.2564, 0.8724, 0.8381], ["H", "2i", 0.0279, 0.1557, 0.3197], ["H", "2i", 0.1166, 0.6239, 0.6446], ["H", "2i", 0.2243, 0.4732, 0.9353], ["H", "2i", 0.402, 0.3892, 0.0332], ["H", "2i", 0.3715, 0.9392, 0.1981], ["H", "2i", 0.4451, 0.0963, 0.7015], ["H", "2i", 0.4206, 0.7042, 0.4887], ["H", "2i", 0.4332, 0.1914, 0.4324], ["H", "2i", 0.4414, 0.4031, 0.3931], ["H", "2i", 0.5003, 0.3723, 0.832], ["Cu", "1a", 0, 0, 0], ["C", "2i", 0.0718, 0.7389, 0.7211], ["C", "2i", 0.2696, 0.7844, 0.7206], ["C", "2i", 0.3176, 0.2, 0.9312], ["C", "2i", 0.3648, 0.3693, 0.931], ["C", "2i", 0.4662, 0.0628, 0.8101], ["C", "2i", 0.465, 0.7224, 0.5877], ["O", "2i", 0.0421, 0.309, 0.137], ["O", "2i", 0.1284, 0.341, 0.708], ["O", "2i", 0.1152, 0.8223, 0.1845], ["O", "2i", 0.1244, 0.1028, 0.5639], ["O", "2i", 0.1639, 0.6419, 0.3766], ["O", "2i", 0.4528, 0.8923, 0.8396], ["Cl", "2i", 0.0053, 0.7544, 0.3236]], "relaxed_in": "r²SCAN+rVV10", "starting_structure": "a measured one from the Crystallography Open Database"}, "ground_state": {"method": "r²SCAN+rVV10", "program": "dft", "energy_above_hull_meV_per_atom": 672}, "notes_on_the_results": {"notes": ["The lowest orders that were compared lie within 1 meV per magnetic atom of each other, so in this method the crystal would order only below about 10 K, if at all, unless other pairs of spins couple more strongly.", "The magnetic order is undecided, since the lowest states are too close to rank with confidence. One of them has opposed spins and no net moment, and the values are for another.", "This is the lowest state found from nine collinear starts. With the full k-points, and relaxed only where that promised a gain, the best other state, in which the share of Cu–Cu pairs that are opposed is none at 6.90 Å, none at 8.05 Å and all at 9.38 Å, lies within 0.1 meV per Cu of it."]}}